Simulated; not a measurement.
{"formula": "BaGa2Bi2", "space_group": "I4/mmm", "property": "electric field gradients and quadrupole couplings", "method": {"name": "r²SCAN+rVV10", "program": "dft", "known_error": "In our tests on 74 crystals, 83 quadrupole couplings of various elements lay typically 10% from the measured ones, and within 25% four times in five, though small ones can be far off."}, "notes": ["The gradients are for atoms at rest. Vzz is the tensor's principal value of largest size. A coupling is the size of eQVzz/h, for the isotope's tabulated quadrupole moment Q (Stone, IAEA, INDC(NDS)-0833, 2021, and for Bi arXiv:2503.19488). The gradients are calculated with harder PAW data than usual, which can change the gradients at elements other than Bi by about a tenth.", "Spin–orbit coupling is left out, which can move the gradients at and beside Bi. In our tests it moved some heavy elements' by next to nothing, and Bi's in Bi₂Se₃ by over half."], "caution": "Some of these results are doubtful; see the notes after them.", "structure": {"cell": {"a": 5.436, "c": 9.873}, "sites": [["Ba", "2a", 0, 0, 0], ["Ga", "4e", 0, 0, 0.3709], ["Bi", "4d", 0, 0.5, 0.25]], "relaxed_in": "r²SCAN+rVV10", "starting_structure": "a calculated one from the Alexandria database"}, "values": {"sites": {"Ba": {"Vzz_1e21_V_per_m2": -6.47, "asymmetry": 0.0, "isotope": "137Ba", "quadrupole_coupling_size_MHz": 36.9, "highest_NQR_line_MHz": 18.5}, "Ga": {"Vzz_1e21_V_per_m2": -7.31, "asymmetry": 0.0, "isotope": "69Ga", "quadrupole_coupling_size_MHz": 30.2, "highest_NQR_line_MHz": 15.1}, "Bi": {"Vzz_1e21_V_per_m2": -56.0, "asymmetry": 0.0, "Vzz_axis": "along c", "isotope": "209Bi", "quadrupole_coupling_size_MHz": 572, "highest_NQR_line_MHz": 95.3}}}, "ground_state": {"method": "r²SCAN+rVV10", "program": "dft", "energy_above_hull_meV_per_atom": 101, "magnetic_order": "none"}, "notes_on_the_results": {"notes": ["By Löwdin's projections, Bi's p orbital along the axis of Vzz holds 1.26 electrons, and the two across it 0.99 each on average. These counts move charge from anions to cations, so they compare only between sites with like neighbours, and to about 0.03 electron. In our tests such counts followed large changes of a gradient, but not always those of about 10%.", "At Ba and Ga, a coarser mesh of k-points may change the gradient by up to a quarter, or by 0.04 × 10²¹ V/m² where it is small.", "The remaining notes are on the crystal's structure and ground state.", "The crystal lies 101 meV per atom above another structure of this formula, one built by analogy with a form of BaGa₂Sb₂, in space group Pnma.", "Spin–orbit coupling takes the ground state's density of states at the Fermi level from 0.30 to 0.37 per eV per atom."]}, "run_times": {"this_property": ["r²SCAN+rVV10 single point with electric field gradients (5 atoms, 15×15×15 k-mesh, 800 eV cutoff): 42 s on 16 vCPUs (Intel Xeon).", "r²SCAN+rVV10 single point with electric field gradients (5 atoms, 1,600 k-points, 800 eV cutoff): 97 s on 4 vCPUs (Intel Xeon).", "r²SCAN+rVV10 single point (5 atoms, 600 k-points): 29 s on 4 vCPUs (Intel Xeon).", "Together these used 20 vCPU-minutes."]}}